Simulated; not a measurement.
{"formula": "TiSb", "space_group": "P6_3/mmc", "property": "magnetic ground state among collinear orders", "method": {"name": "r²SCAN", "program": "dft", "known_error": "On metals with no moment on V to Ni or in an f shell in our tests, it told rightly whether a magnet has a net moment or is an antiferromagnet in 4 of 7, gave moments to 7 of 18 that have no magnetic order, and made weak magnets' moments several times too large. Its competing phases and elements may have used any of our builds. Put on one zero, their energies agreed within 0.13 meV per atom in nine of ten, but about one magnetic run in fifty ended in another state."}, "notes": ["The moments are spins alone, and a site's is that within a sphere whose radius is about 0.4 of its atom's shortest bond.", "A label such as Sb2 counts that element's sites, in the structure's order.", "The values with spin–orbit coupling rest on a further run, with no atom moved and the spins started along c. All the others leave it out.", "A crystal with this formula and space group has been made, but this one began from another, predicted structure, and needn't have the same arrangement of atoms."], "caution": "Some of these results are doubtful; see the notes after them.", "values": {"magnetic_order": "antiferromagnetic", "kind_of_order_is_decided_in_this_method": true, "net_moment_μB_per_formula_unit": 0.0, "site_moments_μB": {"Ti": [0.57, -0.57], "Sb2": [0.05, -0.05]}, "with_spin_orbit": {"sizes_of_spin_moments_μB": {"Ti": 0.57}}, "without_it_on_the_same_k_points": {"sizes_of_spin_moments_μB": {"Ti": 0.57}}, "list_of_orders": [{"order": "the ground state's order (spins opposed in none of the Ti–Ti pairs at 3.38 Å and all at 3.86 Å)", "energy_meV_per_magnetic_atom": -14.3}, {"order": "spins opposed in all of the Ti–Ti pairs at 3.38 Å and all at 3.86 Å (0.4 μB on Ti)", "energy_meV_per_magnetic_atom": -2.1}, {"order": "spins opposed in none of the Ti–Ti pairs at 3.38 Å and 1/3 at 3.86 Å (0.3 μB on Ti)", "energy_meV_per_magnetic_atom": -1.4}, {"order": "no moments", "energy_meV_per_magnetic_atom": 0}]}, "structure": {"cell": {"a": 3.939, "c": 12.999}, "sites": [["Ti", "4f", "1/3", "2/3", 0.6201], ["Sb", "2a", 0, 0, 0], ["Sb", "2c", "1/3", "2/3", 0.25]], "relaxed_in": "r²SCAN", "starting_structure": "a calculated one from the Open Quantum Materials Database"}, "ground_state": {"method": "r²SCAN", "program": "dft", "energy_above_hull_meV_per_atom": 57}, "notes_on_the_results": {"notes": ["By their coarse meshes of k-points, the list's energies can be several meV off.", "The crystal lies 57 meV per atom above another structure of this formula, a measured one (COD 1531830) in space group P6_3/mmc too but with its atoms arranged differently.", "Spins are parallel out to 3.38 Å, and opposed in all of the Ti–Ti pairs at 3.86 Å and in none at 3.94 Å. The spins form (001) layers 3.1 to 3.4 Å apart, two up and two down. Only some starts reach its moments, and DFT often gives such a metal moments that the real one lacks, so this one's may not be real.", "This is the lowest state found from 18 collinear starts. The list's distances and energies, per Ti, are from rougher runs with fewer k-points, on one structure close to the final one. With the two compared states relaxed and with the full k-points, this state lies 8.4 meV per Ti below the state without moments."]}}